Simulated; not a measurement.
{"formula": "Sc2Zr4Ga3N3", "space_group": "C2/c", "property": "electric field gradients and quadrupole couplings", "method": {"name": "r²SCAN", "program": "dft", "known_error": "In our tests on 74 crystals, 83 quadrupole couplings of various elements lay typically 10% from the measured ones, and within 25% four times in five, though small ones can be far off."}, "notes": ["The gradients are for atoms at rest. Vzz is the tensor's principal value of largest size. A coupling is the size of eQVzz/h, for the isotope's tabulated quadrupole moment Q (Stone, IAEA, INDC(NDS)-0833, 2021). A site's number counts its element's sites in the structure's order."], "caution": "Some of these results are doubtful; see the notes after them.", "values": {"sites": {"Sc": {"Vzz_1e21_V_per_m2": 1.02, "asymmetry": 0.06, "isotope": "45Sc", "quadrupole_coupling_size_MHz": 5.41, "highest_NQR_line_MHz": 1.16}, "Zr1": {"Vzz_1e21_V_per_m2": 2.68, "asymmetry": 0.13, "isotope": "91Zr", "quadrupole_coupling_size_MHz": 11.4, "highest_NQR_line_MHz": 3.41}, "Zr2": {"Vzz_1e21_V_per_m2": 2.66, "asymmetry": 0.13, "isotope": "91Zr", "quadrupole_coupling_size_MHz": 11.3, "highest_NQR_line_MHz": 3.38}, "Ga1": {"Vzz_1e21_V_per_m2": -17.2, "asymmetry": 0.06, "Vzz_axis": "at 40° to its shortest bond (to Zr)", "isotope": "69Ga", "quadrupole_coupling_size_MHz": 71.3, "highest_NQR_line_MHz": 35.7}, "Ga2": {"Vzz_1e21_V_per_m2": -17.4, "asymmetry": 0.07, "Vzz_axis": "at 40° to its shortest bond (to Zr)", "isotope": "69Ga", "quadrupole_coupling_size_MHz": 72.0, "highest_NQR_line_MHz": 36.0}, "N1": {"Vzz_1e21_V_per_m2": -0.17, "asymmetry": 0.99, "isotope": "14N", "quadrupole_coupling_size_MHz": 0.083, "highest_NQR_line_MHz": 0.082}, "N2": {"Vzz_1e21_V_per_m2": -0.21, "asymmetry": 0.17, "isotope": "14N", "quadrupole_coupling_size_MHz": 0.103, "highest_NQR_line_MHz": 0.082}}}, "structure": {"cell": {"a": 9.791, "b": 5.654, "c": 14.272, "beta": 103.19}, "sites": [["Sc", "8f", 0.053, 0.0826, 0.9117], ["Zr", "8f", 0.1127, 0.4153, 0.0885], ["Zr", "8f", 0.2213, 0.4173, 0.4114], ["Ga", "4e", 0, 0.5787, 0.25], ["Ga", "8f", 0.1695, 0.0859, 0.2504], ["N", "4c", 0.25, 0.25, 0], ["N", "8f", 0.0828, 0.248, 0.5]], "relaxed_in": "r²SCAN", "starting_structure": "a calculated one from the Open Quantum Materials Database"}, "ground_state": {"method": "r²SCAN", "program": "dft", "energy_above_hull_meV_per_atom": 125, "magnetic_order": "none"}, "notes_on_the_results": {"notes": ["By Löwdin's projections, Ga1's p orbital along the axis of Vzz holds 1.10 electrons, and the two across it 0.64 each on average; Ga2's p orbital along the axis of Vzz holds 1.10 electrons, and the two across it 0.63 each on average. These counts move charge from anions to cations, so they compare only between sites with like neighbours, and to about 0.03 electron. In our tests such counts followed large changes of a gradient, but not always those of about 10%.", "At Sc, Zr1, Zr2, N1 and N2, a coarser mesh of k-points may change the gradient by up to a quarter, or by 0.04 × 10²¹ V/m² where it is small.", "Where the asymmetry is near 1, Vzz's sign and axis say little."]}, "run_times": {"this_property": ["r²SCAN single point with electric field gradients, 2 runs (24 atoms): 30 s (243 k-points) and 66 s (484 k-points) on 16 vCPUs (Intel Xeon).", "r²SCAN single point (24 atoms, 243 k-points): 66 s on 16 vCPUs (Intel Xeon).", "Together these used 43 vCPU-minutes."]}}